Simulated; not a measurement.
{"formula": "Tl2TbBiS4", "space_group": "P2/m", "property": "relaxed structure and formation energy", "method": {"name": "r²SCAN+rVV10", "program": "Our DFT code, and our DFT code for spin–orbit coupling"}, "notes": ["A learned potential took the relaxation's first steps, and DFT finished it. No distortion of lower symmetry was looked for, except any that an order of spins or orbitals brings, so the crystal may be unstable against one.", "The values with spin–orbit coupling rest on a further run, with no atom moved. All the others leave it out. In our tests on four compounds of Pb, formation energies lay 0.12 eV per atom below measured enthalpies on average without the coupling, and 0.03 below with it.", "The hull is built from a list of measured and predicted phases of these elements, in the same method. Most of those were relaxed by a learned potential and then loosely by DFT, which in a few left the potential's cell as it was.", "A label such as Tl1 counts that element's sites, in the structure's order.", "Our list of phases has no other structure of this formula, so none was compared.", "Tb is calculated as trivalent, with its 4f electrons held in the core, so their moment and levels are left out. Its PAW file is pslibrary's, regenerated with an added f projector that was set by agreement with VASP.", "Its two gaps alone don't show whether spin–orbit coupling has inverted the bands.", "Without spin–orbit coupling, the gap in r²SCAN+rVV10 of a compound of Pb, Bi or Po can be far wider than the real one, as it is in PbTe and Bi₂Te₃.", "With spin–orbit coupling a gap in r²SCAN+rVV10 is usually too narrow, unless the bands are inverted, so it needn't be nearer the real one than the gap without."], "structure": {"cell": {"a": 7.043, "b": 4.044, "c": 7.76, "beta": 107.43}, "sites": [["Tl", "1a", 0, 0, 0], ["Tl", "1e", 0.5, 0.5, 0], ["Tb", "1f", 0, 0.5, 0.5], ["Bi", "1g", 0.5, 0, 0.5], ["S", "2m", 0.2284, 0, 0.7034], ["S", "2n", 0.2571, 0.5, 0.2918]], "relaxed_in": "r²SCAN+rVV10", "before_relaxation": {"source": "a calculated one from the Alexandria database", "space_group": "P2/m", "cell": {"a": 7.127, "b": 4.095, "c": 7.839, "beta": 107.51}, "sites": [["Tl", "1a", 0, 0, 0], ["Tl", "1e", 0.5, 0.5, 0], ["Tb", "1f", 0, 0.5, 0.5], ["Bi", "1g", 0.5, 0, 0.5], ["S", "2m", 0.2271, 0, 0.701], ["S", "2n", 0.2575, 0.5, 0.294]]}}, "values": {"formation_energy_eV_per_atom": -1.116, "energy_above_hull_meV_per_atom": 0, "band_gap_eV": 0.99, "gap_is_direct": false, "least_direct_gap_eV": 1.5, "density_g_per_cm3": 7.13, "volume_Å3_per_atom": 26.36, "magnetic_order_without_4f_moments": "none", "formation_energy_with_spin_orbit_eV_per_atom": -1.035, "band_gap_with_spin_orbit_eV": 0.52, "least_direct_gap_with_spin_orbit_eV": 0.89, "dimensions_of_bonding": 3, "is_polar": false, "nearest_neighbours_Å": {"Tb–S": 2.76, "Bi–S": 2.82, "Tl–S": 3.17}, "neighbours": {"Tl1": "6 S (4 at 3.17 and 2 at 3.18 Å) [TlS₆ octahedron, angles 78 to 102°]", "Tl2": "6 S (2 at 3.22 and 4 at 3.23 Å) [TlS₆ octahedron, angles 78 to 102°]", "Tb": "6 S (2 at 2.76 and 4 at 2.77 Å) [TbS₆ octahedron, angles 86 to 94°]", "Bi": "6 S at 2.82 Å [BiS₆ octahedron, angles 86 to 94°]", "S1": "2 Tb at 2.77 Å, 1 Bi at 2.82 Å and 3 Tl (1 at 3.18 and 2 at 3.23 Å)", "S2": "1 Tb at 2.76 Å, 2 Bi at 2.82 Å and 3 Tl (2 at 3.17 and 1 at 3.22 Å)"}, "lowest_mixture_of_other_formulas": [{"formula": "TlBiS2", "space_group": "R-3m", "share_of_atoms": 0.5, "formation_energy_eV_per_atom": -0.502, "structure_is_from": "the Materials Project"}, {"formula": "TlTbS2", "space_group": "R-3m", "share_of_atoms": 0.5, "formation_energy_eV_per_atom": -1.73, "structure_is_from": "the Materials Project"}], "energy_above_that_mixture_meV_per_atom": 0}, "notes_on_the_results": {"notes": ["Through its 6 S, Tl1 shares edges with 6 Tl, 4 Tb and 2 Bi, and corners with 6 Bi. Through its 6 S, Tl2 shares edges with 6 Tl, 2 Tb and 4 Bi, and corners with 6 Tb. Through its 6 S, Tb shares edges with 6 Tl, 2 Tb and 4 Bi, and corners with 6 Tl. Through its 6 S, Bi shares edges with 6 Tl, 4 Tb and 2 Bi, and corners with 6 Tl.", "The formation energy is relative to hcp Tl, hcp Tb (with weak ferromagnetic 5d moments in r²SCAN+rVV10; another order or stacking of that metal may lie slightly lower), rhombohedral Bi and orthorhombic S₈.", "Formation energies here have false steps from one lanthanide to the next. The energy above the hull mostly cancels these steps. These calculations overstate the lanthanides' contraction. In our r²SCAN tests against measured cells, insulators' volumes were typically 2% too large with Pr or Nd and 1 to 2% too small with Dy to Tm, against 0.5% too large with Y, La or Lu.", "No moments survive from a start with parallel spins.", "The band gap is indirect, from the zone-boundary point k = (0, 0, 0.5) to the zone-boundary point k = (0.5, 0.5, −0.5). The least direct gap lies at Γ. Here k is in the reciprocal axes of the conventional cell.", "The earlier builds can't add it with PAW files that hold 4f electrons in the core. The two runs' gaps are 0.52 eV with the coupling and 0.97 eV without it. The gap with the coupling is given as it stands, so its difference from the ground state's own gap includes the change of PAW data."], "on_the_method": {"known_error": "On compounds with a large volume per atom in our tests, it missed measured formation enthalpies by 0.06 eV per atom and volumes by 1.7% on average. Its competing phases and elements may have used any of our builds. Put on one zero, their energies agreed within 0.13 meV per atom in nine of ten, but about one magnetic run in fifty ended in another state."}}, "run_times": {"relaxation_and_ground_state": ["The learned potential PET-OMat, first guess at the structure, which DFT may not use (8 atoms): 6 s on 4 vCPUs (AMD EPYC).", "Our DFT code, r²SCAN+rVV10 single point (8 atoms, 48 k-points, spin-polarised): 13 s on 4 vCPUs (Intel Xeon).", "Our DFT code, r²SCAN+rVV10 relaxation (8 atoms, 48 k-points, 6 steps): 17 s on 4 vCPUs (Intel Xeon).", "Our DFT code, r²SCAN+rVV10 relaxation (8 atoms, 200 k-points, 4 steps): 11 s on 16 vCPUs (Intel Xeon).", "Our DFT code, r²SCAN+rVV10 single point with band energies (8 atoms, 48 k-points, bands at 111 k-points): 5 s on 16 vCPUs (Intel Xeon).", "Our DFT code, r²SCAN+rVV10 single point with band energies, 2 runs (8 atoms, 48 k-points): 8 s (bands at 37 k-points) and 9 s (bands at 11 k-points) on 4 vCPUs (Intel Xeon).", "Our DFT code, r²SCAN+rVV10 single point with band energies (8 atoms, 32 k-points, bands at 11 k-points): 11 s on 4 vCPUs (Intel Xeon).", "Our DFT code, r²SCAN+rVV10+SOC single point with band energies (8 atoms, 32 k-points, bands at 11 k-points, with a search for the band edges over many further k-points): 95 s on 4 vCPUs (Intel Xeon).", "Together these used 15 vCPU-minutes."]}}